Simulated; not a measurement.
{"series": "Atoms on a site of B, beside F on a site of N, in monolayer h-BN", "what_changes": "what is put in", "about": "These values are gathered from the members' own records, and the series may have further members that aren't given here. A pair of members is compared in the methods that have both. The methods disagree on it if two put it in opposite orders, each by more than any stated margin, and it's otherwise too close to tell if one is within that margin. Signs are counted likewise. A percentage is null where the mean size is within the margin. Agreement between methods doesn't show that they're right.", "quantities": [{"quantity": "the neutral defect's formation energy, with every element from its own phase, in eV", "methods_and_checks": ["Plane-wave DFT, of single defects or pairs in free-standing monolayers, in cells of 72 to 252 sites at Γ, with no spin–orbit coupling. Each charge's lowest shape and spin was searched for, and charged cells are corrected to a lone defect. HSE06, r²SCAN+rVV10 and rev-vdW-DF2 are relaxed on their own lattices. The screened hybrid, whose exact exchange follows the sheet's screening, is a single point on HSE06's structure. X_Y is X on a site of Y, v a vacancy, ad an adatom and i an interstitial. The levels missed their lab check, by about 15% of the gap against 12 that were measured on substrates, and ordered those no better than chance. HSE06's type of doping was right in 24 of 26 cases. No formation energy was checked against a measurement."], "members": [{"member": "C_B–F_N", "note": "The defect bends or strains the whole cell, so its energies depend on the cell's size, and a substrate would change them.", "HSE06": 5.68, "r²SCAN+rVV10": 5.59, "rev-vdW-DF2": 5.42}, {"member": "O_B–F_N", "note": "At the charge 0 the same atoms were 1.9 eV lower as another defect, in HSE06, which isn't counted. The defect bends or strains the whole cell, so its energies depend on the cell's size, and a substrate would change them.", "HSE06": 4.87, "r²SCAN+rVV10": 4.57, "rev-vdW-DF2": 4.48}, {"member": "Sn_B–F_N", "note": "The defect bends or strains the whole cell, so its energies depend on the cell's size, and a substrate would change them.", "HSE06": 4.52, "r²SCAN+rVV10": 4.27, "rev-vdW-DF2": 4.19}], "agreement": {"margin": 0.1, "all methods": {"on_each_member's_sign": {"agree": 3, "disagree": 0}, "on_each_pair's_order": {"agree": 3, "disagree": 0}}, "r²SCAN+rVV10 against HSE06": {"on_each_member's_sign": {"agree": 3, "disagree": 0}, "on_each_pair's_order": {"agree": 3, "disagree": 0}, "mean_difference": -0.213, "mean_absolute_difference_as_percent_of_the_mean_size": 4.2, "mean_absolute_difference_in_changes_between_members_as_percent_of_their_mean_size": 18.1}, "rev-vdW-DF2 against HSE06": {"on_each_member's_sign": {"agree": 3, "disagree": 0}, "on_each_pair's_order": {"agree": 3, "disagree": 0}, "mean_difference": -0.327, "mean_absolute_difference_as_percent_of_the_mean_size": 6.5, "mean_absolute_difference_in_changes_between_members_as_percent_of_their_mean_size": 11.2}}}, {"quantity": "the (+1/0) level, in eV above the middle of each method's own gap", "methods_and_checks": ["Plane-wave DFT, of single defects or pairs in free-standing monolayers, in cells of 72 to 252 sites at Γ, with no spin–orbit coupling. Each charge's lowest shape and spin was searched for, and charged cells are corrected to a lone defect. HSE06, r²SCAN+rVV10 and rev-vdW-DF2 are relaxed on their own lattices. The screened hybrid, whose exact exchange follows the sheet's screening, is a single point on HSE06's structure. X_Y is X on a site of Y, v a vacancy, ad an adatom and i an interstitial. The levels missed their lab check, by about 15% of the gap against 12 that were measured on substrates, and ordered those no better than chance. HSE06's type of doping was right in 24 of 26 cases. No formation energy was checked against a measurement."], "members": [{"member": "C_B–F_N", "note": "HSE06's gap is 5.67 eV.", "HSE06": -0.62, "screened hybrid": -0.45, "r²SCAN+rVV10": -0.9, "rev-vdW-DF2": -0.67}, {"member": "O_B–F_N", "note": "HSE06's gap is 5.67 eV. At the charge 0 the same atoms were 1.9 eV lower as another defect, in HSE06, which isn't counted.", "HSE06": -1.42, "screened hybrid": -1.29, "r²SCAN+rVV10": -1.81, "rev-vdW-DF2": -1.46}, {"member": "Sn_B–F_N", "note": "HSE06's gap is 5.67 eV.", "HSE06": -1.52, "screened hybrid": -1.34, "r²SCAN+rVV10": -1.83, "rev-vdW-DF2": -1.54}], "agreement": {"margin": 0.1, "all methods": {"on_each_member's_sign": {"agree": 3, "disagree": 0}, "on_each_pair's_order": {"agree": 2, "disagree": 0, "too_close_to_tell": 1}}, "screened hybrid against HSE06": {"on_each_member's_sign": {"agree": 3, "disagree": 0}, "on_each_pair's_order": {"agree": 2, "disagree": 0, "too_close_to_tell": 1}, "mean_difference": 0.16, "mean_absolute_difference_as_percent_of_the_mean_size": 13.5, "mean_absolute_difference_in_changes_between_members_as_percent_of_their_mean_size": 5.6}, "r²SCAN+rVV10 against HSE06": {"on_each_member's_sign": {"agree": 3, "disagree": 0}, "on_each_pair's_order": {"agree": 2, "disagree": 0, "too_close_to_tell": 1}, "mean_difference": -0.327, "mean_absolute_difference_as_percent_of_the_mean_size": 27.5, "mean_absolute_difference_in_changes_between_members_as_percent_of_their_mean_size": 12.2}, "rev-vdW-DF2 against HSE06": {"on_each_member's_sign": {"agree": 3, "disagree": 0}, "on_each_pair's_order": {"agree": 2, "disagree": 0, "too_close_to_tell": 1}, "mean_difference": -0.0367, "mean_absolute_difference_as_percent_of_the_mean_size": 3.1, "mean_absolute_difference_in_changes_between_members_as_percent_of_their_mean_size": 3.3}}}, {"quantity": "the (0/-1) level, in eV above the middle of each method's own gap", "methods_and_checks": ["Plane-wave DFT, of single defects or pairs in free-standing monolayers, in cells of 72 to 252 sites at Γ, with no spin–orbit coupling. Each charge's lowest shape and spin was searched for, and charged cells are corrected to a lone defect. HSE06, r²SCAN+rVV10 and rev-vdW-DF2 are relaxed on their own lattices. The screened hybrid, whose exact exchange follows the sheet's screening, is a single point on HSE06's structure. X_Y is X on a site of Y, v a vacancy, ad an adatom and i an interstitial. The levels missed their lab check, by about 15% of the gap against 12 that were measured on substrates, and ordered those no better than chance. HSE06's type of doping was right in 24 of 26 cases. No formation energy was checked against a measurement."], "members": [{"member": "C_B–F_N", "note": "HSE06's gap is 5.67 eV.", "HSE06": 1.99, "screened hybrid": 2.33, "r²SCAN+rVV10": 1.7, "rev-vdW-DF2": 1.64}, {"member": "O_B–F_N", "note": "HSE06's gap is 5.67 eV. At the charge 0 the same atoms were 1.9 eV lower as another defect, in HSE06, which isn't counted.", "HSE06": 0.49, "screened hybrid": 0.78, "r²SCAN+rVV10": 0.22, "rev-vdW-DF2": 0.21}, {"member": "Sn_B–F_N", "note": "HSE06's gap is 5.67 eV.", "HSE06": 0.82, "screened hybrid": 1.09, "r²SCAN+rVV10": 0.55, "rev-vdW-DF2": 0.58}], "agreement": {"margin": 0.1, "all methods": {"on_each_member's_sign": {"agree": 3, "disagree": 0}, "on_each_pair's_order": {"agree": 3, "disagree": 0}}, "screened hybrid against HSE06": {"on_each_member's_sign": {"agree": 3, "disagree": 0}, "on_each_pair's_order": {"agree": 3, "disagree": 0}, "mean_difference": 0.3, "mean_absolute_difference_as_percent_of_the_mean_size": 27.3, "mean_absolute_difference_in_changes_between_members_as_percent_of_their_mean_size": 4.7}, "r²SCAN+rVV10 against HSE06": {"on_each_member's_sign": {"agree": 3, "disagree": 0}, "on_each_pair's_order": {"agree": 3, "disagree": 0}, "mean_difference": -0.277, "mean_absolute_difference_as_percent_of_the_mean_size": 25.2, "mean_absolute_difference_in_changes_between_members_as_percent_of_their_mean_size": 1.3}, "rev-vdW-DF2 against HSE06": {"on_each_member's_sign": {"agree": 3, "disagree": 0}, "on_each_pair's_order": {"agree": 3, "disagree": 0}, "mean_difference": -0.29, "mean_absolute_difference_as_percent_of_the_mean_size": 26.4, "mean_absolute_difference_in_changes_between_members_as_percent_of_their_mean_size": 7.3}}}]}